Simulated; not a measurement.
{"formula": "CrTiF6", "space_group": "I4/mmm", "property": "relaxed structure and formation energy", "method": {"name": "r²SCAN+U (U = 1 eV on Cr and 1.4 eV on Ti)", "program": "dft", "known_error": "On oxides and halides with a U in our tests, it missed measured formation enthalpies by 0.03 eV per atom and volumes by 1% on average. Its competing phases and elements may have used any of our builds. Put on one zero, their energies agreed within 0.13 meV per atom in nine of ten, but about one magnetic run in fifty ended in another state."}, "notes": ["A learned potential took the relaxation's first steps, and DFT finished it. No distortion of lower symmetry was looked for, except any that an order of spins or orbitals brings, so the crystal may be unstable against one.", "The hull is built from a list of measured and predicted phases of these elements, in the same method. Most of those were relaxed by a learned potential and then loosely by DFT, which in a few left the potential's cell as it was.", "The energies of the metals with a U, and of O₂, F₂ and Cl₂, each have a shift that is fitted to measured formation enthalpies.", "In our tests on fluorides of Cr and Co, the method favoured the metal's higher valence by about 0.2 eV per metal atom, which bears on the energy above the hull.", "A label such as F1 counts that element's sites, in the structure's order.", "The formation energy is relative to Cr's fitted energy, Ti's fitted energy and F₂'s fitted energy.", "Its gap is called direct or indirect in the zone of the magnetic cell, which is twice as large as the crystal's primitive cell and folds its bands.", "In our tests on five chlorides and bromides, the gap in r²SCAN with a U was up to 1.5 eV too narrow. We have tested no fluoride, whose gap may be several eV too narrow.", "r²SCAN+U can choose the wrong magnetic order, or give one to a crystal that really has none."], "caution": "Some of these results are doubtful; see the notes after them.", "values": {"formation_energy_eV_per_atom": -3.287, "energy_above_hull_meV_per_atom": 78, "band_gap_eV": 0.48, "gap_is_direct": false, "least_direct_gap_eV": 0.49, "density_g_per_cm3": 2.86, "volume_Å3_per_atom": 15.52, "magnetic_order": "antiferromagnetic", "kind_of_order_is_decided_in_this_method": true, "net_moment_μB_per_formula_unit": 0.0, "dimensions_of_bonding": 3, "is_polar": false, "nearest_neighbours_Å": {"Ti–F": 1.85, "Cr–F": 1.99}, "neighbours": {"Cr": "6 F (4 at 1.99 and 2 at 2.27 Å) [CrF₆ octahedron, uneven bonds]", "Ti": "6 F (2 at 1.85 and 4 at 1.89 Å) [TiF₆ octahedron]", "F1": "1 Ti at 1.85 Å and 1 Cr at 2.27 Å (Ti–F–Cr 180°)", "F2": "1 Ti at 1.89 Å and 1 Cr at 1.99 Å (Ti–F–Cr 180°)"}, "shortest_distances_of_other_pairs_Å": {"Cr–Ti": 3.88}, "lowest_mixture_of_other_formulas": [{"formula": "CrF3", "space_group": "R-3c", "share_of_atoms": 0.5, "formation_energy_eV_per_atom": -3.044, "structure_is_from": "the Materials Project"}, {"formula": "TiF3", "space_group": "C2/c", "share_of_atoms": 0.5, "formation_energy_eV_per_atom": -3.682, "structure_is_from": "the Materials Project"}], "energy_above_that_mixture_meV_per_atom": 77}, "structure": {"cell": {"a": 5.491, "c": 8.235}, "sites": [["Cr", "2a", 0, 0, 0], ["Ti", "2b", 0, 0, 0.5], ["F", "4e", 0, 0, 0.2755], ["F", "8h", 0.2563, 0.2563, 0]], "relaxed_in": "r²SCAN+U (U = 1 eV on Cr and 1.4 eV on Ti)", "before_relaxation": {"source": "a calculated one, made by putting other elements into a structure from the Materials Project or the Crystallography Open Database and relaxing it with the learned potential PET-OMat", "space_group": "I4/mmm", "cell": {"a": 5.585, "c": 8.251}, "sites": [["Cr", "2a", 0, 0, 0], ["Ti", "2b", 0, 0, 0.5], ["F", "4e", 0, 0, 0.2735], ["F", "8h", 0.2581, 0.2581, 0]]}}, "notes_on_the_results": {"notes": ["Through its 6 F, Cr shares corners with 6 Ti. Through its 6 F, Ti shares corners with 6 Cr.", "The crystal lies 78 meV per atom above another structure of this formula, one from our own calculations in space group P-1. That structure has a formation energy of −3.365 eV per atom and 12.5 Å³ per atom, and is listed with 8 atoms in its primitive cell. On its own mesh of k-points, that structure's gap is 1.2 eV in r²SCAN+U (a full calculation may find another magnetic order, and a gap that differs by about 1 eV).", "Occupations of the d shells' natural orbitals, out of 1 for each spin, with U = 1 eV on Cr and 1.4 eV on Ti: Cr, majority 0.97 × 3, 0.95, 0.15 and minority 0.12, 0.07, 0.05, 0.03 × 2; Ti, majority 0.28, 0.23, 0.18, 0.16, 0.15 and minority 0.25, 0.23, 0.17, 0.15 × 2.", "The electrons with a U may settle in several states, and this is the lowest that a search found in this cell."]}, "run_times": {"relaxation_and_ground_state": ["r²SCAN+U single point, 12 runs (spin-polarised): from 4 s (8 atoms, 75 k-points) to 22 s (16 atoms, 216 k-points) on 4 vCPUs, summing to 1.7 min.", "r²SCAN+U single point (8 atoms, 8×8×8 k-mesh, spin-polarised): 7 s on 16 vCPUs (AMD EPYC).", "r²SCAN+U search for the lowest filling of the orbitals, 2 runs (spin-polarised, light settings): 12 s (16 atoms, 16 k-points) and 14 s (8 atoms, 3×3×3 k-mesh) on 4 vCPUs (Intel Xeon).", "r²SCAN+U relaxation (8 atoms, 144 k-points, spin-polarised, 7 steps): 11 s on 4 vCPUs (Intel Xeon 6975P-C).", "r²SCAN+U single point with band energies, 2 runs (16 atoms, 216 k-points, spin-polarised): 38 s (bands at 110 k-points) and 46 s (bands at 19 k-points) on 4 vCPUs (Intel Xeon).", "Together these used 17 vCPU-minutes."]}}